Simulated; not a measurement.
{"formula": "Ba3CuPtO6", "space_group": "C2/c", "property": "electric field gradients and quadrupole couplings", "method": {"name": "r²SCAN+U (U = 3 eV on Cu)", "program": "dft", "known_error": "In our tests on 74 crystals, none a known magnet or with a U, 83 quadrupole couplings lay typically 10% from the measured ones, but small ones can be far off, and in four salts with nearly degenerate d orbitals Fe's Mössbauer splittings were mostly 1.6 to 3 times too large."}, "notes": ["The gradients are for atoms at rest. Vzz is the tensor's principal value of largest size. A coupling is the size of eQVzz/h, for the isotope's tabulated quadrupole moment Q (Stone, IAEA, INDC(NDS)-0833, 2021). A site's number counts its element's sites in the structure's order.", "Spin–orbit coupling is left out, which can move the gradients at and beside Pt. In our tests it moved some heavy elements' by next to nothing, and Bi's in Bi₂Se₃ by over half.", "The gradients are those of the magnetic state, whose order, uneven filling of the orbitals or slight distortion can give a site a gradient or an asymmetry that the structure's symmetry forbids. Where it makes a site's atoms differ, the largest is given. An NQR line leaves out the hyperfine field of that order, which would split it.", "The remaining notes are on the crystal's structure and ground state.", "In our tests on ten oxides and oxychlorides of divalent Cu, the gap in r²SCAN with a U missed measured ones by 0.4 eV on average, and was from 1.0 too narrow to 0.4 too wide.", "r²SCAN+U can choose the wrong magnetic order, or give one to a crystal that really has none.", "Where Cu is beyond divalent, the gap and the moments can be false: r²SCAN with a U gave both to LaCuO₃, whose films are paramagnetic metals (Wang et al., arXiv:2504.07369, 2025)."], "caution": "Some of these results are doubtful; see the notes after them.", "values": {"sites": {"Ba1": {"Vzz_1e21_V_per_m2": 11.4, "asymmetry": 0.67, "isotope": "137Ba", "quadrupole_coupling_size_MHz": 65.2, "highest_NQR_line_MHz": 34.9}, "Ba2": {"Vzz_1e21_V_per_m2": 12.8, "asymmetry": 0.28, "isotope": "137Ba", "quadrupole_coupling_size_MHz": 73.1, "highest_NQR_line_MHz": 37.0}, "Cu": {"Vzz_1e21_V_per_m2": -8.65, "asymmetry": 0.37, "Vzz_axis": "along b", "isotope": "63Cu", "quadrupole_coupling_size_MHz": 46.0, "highest_NQR_line_MHz": 23.5}, "Pt": {"Vzz_1e21_V_per_m2": null}, "O1": {"Vzz_1e21_V_per_m2": 9.12, "asymmetry": 0.86, "isotope": "17O", "quadrupole_coupling_size_MHz": 5.65, "highest_NQR_line_MHz": 1.53}, "O2": {"Vzz_1e21_V_per_m2": 12.3, "asymmetry": 0.04, "isotope": "17O", "quadrupole_coupling_size_MHz": 7.6, "highest_NQR_line_MHz": 2.28}, "O3": {"Vzz_1e21_V_per_m2": 9.29, "asymmetry": 0.95, "isotope": "17O", "quadrupole_coupling_size_MHz": 5.75, "highest_NQR_line_MHz": 1.53}}}, "structure": {"cell": {"a": 9.672, "b": 10.227, "c": 6.988, "beta": 93.38}, "sites": [["Ba", "4e", 0, 0.1005, 0.25], ["Ba", "8f", 0.1823, 0.4248, 0.3785], ["Cu", "4e", 0, 0.6992, 0.25], ["Pt", "4c", 0.25, 0.25, 0], ["O", "8f", 0.0588, 0.3306, 0.0261], ["O", "8f", 0.1488, 0.0796, 0.9248], ["O", "8f", 0.2047, 0.3119, 0.7249]], "relaxed_in": "r²SCAN+U (U = 3 eV on Cu)", "starting_structure": "a guess, made by putting other elements into another crystal's structure, and relaxing or resizing it with learned potentials"}, "ground_state": {"method": "r²SCAN+U", "program": "dft", "energy_above_hull_meV_per_atom": 0, "magnetic_order": "antiferromagnetic"}, "notes_on_the_results": {"notes": ["In 10²¹ V/m², Vzz comes out as −9.22 (asymmetry 0.43) at Pt. That isn't given as a value, since it's what is left of large parts that cancel, on which our codes have disagreed.", "By Löwdin's projections, Cu's d orbitals hold 9.32 electrons, and dxy + dx²−y² − (dxz + dyz)/2 − dz² is −0.56, with z along the axis of Vzz. These counts move charge from anions to cations, so they compare only between sites with like neighbours, and to about 0.03 electron. A positive imbalance makes Vzz more positive, but uneven p orbitals, which aren't counted, often outweigh it.", "Where the asymmetry is near 1, Vzz's sign and axis say little.", "The remaining notes are on the crystal's structure and ground state.", "The electrons with a U may settle in several states, and this is the lowest that a search found in this cell."]}, "run_times": {"this_property": ["r²SCAN+U single point with electric field gradients (22 atoms, 120 k-points, spin-polarised): 66 s on 16 vCPUs (AMD EPYC).", "r²SCAN+U single point (22 atoms, 120 k-points, spin-polarised): 58 s on 16 vCPUs (AMD EPYC).", "Together these used 33 vCPU-minutes."]}}